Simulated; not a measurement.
{"formula": "Ba2GeTe2Se2", "space_group": "P2_1/m", "property": "point defect", "of": {"defect": "N on Se's site"}, "method": {"name": "DD-RSH-CAM supercell at one k-point, with the atoms held where r²SCAN+rVV10 left them after a search in PBEsol, and corrected for its size", "program": "VASP 6.6.1, with our DFT code for the band gap and the permittivities, and pydefect 0.10.1 for the correction", "known_error": "Four deep acceptors' levels were 0.4 to 1.2 eV deeper than measured."}, "notes": ["Charges from +1 to −1 were calculated, in a supercell of 56 atoms whose images lie 12.3 Å apart. There, at one mean-value k-point, away from Γ, VASP relaxed ten defect structures with PBEsol, and then, with r²SCAN+rVV10, the best at each charge that the defect held. A relaxation stops, often at its first step in the second functional, once it is predicted to gain under 4 meV more in the first or 8 meV in the second, and that gain is counted. One that runs out of steps may have up to 50 meV left. The size correction (after Kumagai and Oba) uses a static permittivity of 11.3 to 14.1 by axis.", "Only the nearest neighbours are listed, so longer bonds may be left out.", "The remaining notes are on the crystal's structure and ground state.", "Without spin–orbit coupling, a narrow gap in r²SCAN+rVV10 of a compound of Sb, Te, Hg or Tl can be too wide as well as too narrow.", "With spin–orbit coupling a gap in r²SCAN+rVV10 is usually too narrow, so it needn't be nearer the real one than the gap without."], "caution": "Some of these results are doubtful; see the notes after them.", "values": {"host_band_gap_eV": 1.93, "stable_charges": [0, -1], "further_charges_may_be_stable": true, "transition_levels": [{"charges": "0/-1", "above_valence_band_eV": 0.8, "below_conduction_band_eV": 1.13}]}, "structure": {"cell": {"a": 7.429, "b": 7.211, "c": 9.296, "beta": 108.36}, "sites": [["Ba", "2e", 0.219, 0.25, 0.0546], ["Ba", "2e", 0.2292, 0.25, 0.5568], ["Ge", "2e", 0.7856, 0.25, 0.1989], ["Te", "2e", 0.6062, 0.25, 0.3955], ["Te", "2e", 0.6144, 0.25, 0.9112], ["Se", "4f", 0.0039, 0.0041, 0.7458]], "relaxed_in": "r²SCAN+rVV10", "starting_structure": "a calculated one from the Materials Project"}, "ground_state": {"method": "r²SCAN+rVV10", "program": "our DFT code", "energy_above_hull_meV_per_atom": 0, "magnetic_order": "none"}, "notes_on_the_results": {"notes": ["VASP then ran DD-RSH-CAM on two of the defect's structures and on the perfect cell, with the atoms held. Those are the states that were stable in r²SCAN or might become so, and the hybrid hasn't tested any other charge. The valence-band top is the perfect cell's highest level, moved by r²SCAN's step from its k-point to the true top, and the gap of 1.9 eV is DD-RSH-CAM's by our DFT code. These values leave out spin–orbit coupling, which narrows the ground state's gap by 0.11 eV. DD-RSH-CAM's share of exact exchange falls from 100% at short range to 16% at long range, which is the inverse of the crystal's electronic permittivity, and is half way between at 0.4 Å.", "As the Fermi level rises through the gap, the defect's charge goes from 0 to −1. (0/−1) lies 0.80 eV above the valence-band top and 1.13 eV below the conduction-band bottom. No positive state was found to be stable in the gap (but no starting structure put a second hole into the first one's distortion).", "Counting from the valence-band top, the study from r²SCAN+rVV10's energies, in HSE06's gap of 1.6 eV, has (0/−1) at 0.42 eV. That puts (0/−1) 1.13 eV below HSE06's conduction-band bottom. That study's energy at a charge of 0 isn't plain r²SCAN's, whose self-interaction tends to spread a carrier. The trapped hole's energy is taken from its orbital, as calculated in the same structure without that carrier.", "At a charge of −1, it has 1 Ge at 1.79 Å and 3 Ba at 2.72 to 3.13 Å, where Se had 1 Ge at 2.36 Å and 3 Ba at 3.30 to 3.35 Å, and lies 0.4 Å off the site. At a charge of 0, with one unpaired electron and 76% of the atoms' spin on one N, it has 1 Ge at 1.81 Å and 2 Ba at 2.76 to 2.98 Å, where Se had 1 Ge at 2.36 Å and 3 Ba at 3.30 to 3.35 Å (of which 1 Ba is now 4.07 Å away), and lies 0.7 Å off the site.", "At a charge of −1, DD-RSH-CAM leaves a force of 0.8 eV/Å, net of any in the perfect cell, on an atom, so that state might gain up to some tenths of an eV by relaxing. With self-interaction taken out, the study in r²SCAN traps a hole 0.42 eV from the valence-band top, at a charge of 0. Methods can differ by half an eV or more on such a carrier, even on one structure."]}, "run_times": {"this_property": ["Our DFT code, r²SCAN DFPT permittivity and Born charges with their ground state (14 atoms, 60 k-points, further k-points of its own for the field's response): 3.7 min on 16 vCPUs (AMD EPYC).", "Our DFT code, RPA@r²SCAN dielectric matrix at one q-point with its ground state (14 atoms, 2 k-points, 1,972 empty bands, 150 eV screening cutoff): 1.8 min on 16 vCPUs (AMD EPYC).", "Our DFT code, DD-RSH-CAM single point (14 atoms, 36 k-points): 2.9 min on 32 vCPUs (AMD EPYC).", "Our DFT code, DD-RSH-CAM's screened stand-in single point with band energies (14 atoms, 36 k-points, bands at 3 k-points): 3.7 min on 32 vCPUs (AMD EPYC).", "Our DFT code, r²SCAN single point (14 atoms, 24 k-points): 16 s on 4 vCPUs (AMD EPYC).", "Our DFT code, r²SCAN single point (14 atoms, 90 k-points): 15 s on 16 vCPUs (AMD EPYC).", "Our DFT code, r²SCAN single point with band energies (14 atoms, 24 k-points, bands at 75 k-points): 16 s on 16 vCPUs (AMD EPYC).", "Our DFT code, r²SCAN single point with band energies (14 atoms, 24 k-points, bands at 22 k-points): 26 s on 4 vCPUs (AMD EPYC).", "Our DFT code, HSE06 single point with band energies (14 atoms, 36 k-points, bands at 3 k-points): 3.2 min on 32 vCPUs (AMD EPYC).", "Our DFT code, r²SCAN single point with band energies (14 atoms, 40 k-points, bands at 4 k-points): 19 s on 4 vCPUs (AMD EPYC).", "Our DFT code, r²SCAN DFPT Γ-point phonons, permittivity and Born charges with their ground state (14 atoms, 60 k-points, further k-points of its own for the field's response): 3.7 min on 16 vCPUs (AMD EPYC).", "pydefect, finite-size charge corrections, 18 runs: 1 to 4 s each on 4 vCPUs, summing to 41 s.", "Its runs, timed or not, include those on the perfect crystal, and the semilocal search for the defect's structures."]}}